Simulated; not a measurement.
{"formula": "Ag2GaBO4", "space_group": "I-4", "property": "Seebeck coefficient against doping and temperature", "of": {"carriers": "holes"}, "method": {"name": "Boltzmann equation at a constant relaxation time, on HSE06's bands with spin–orbit coupling, as our own script fitted them to its levels and r²SCAN's", "program": "The DFT code and BoltzTraP2 26.3.1", "known_error": "In our tests on 16 doped crystals with gaps under 1 eV in r²SCAN, it missed 66 measured coefficients by 20 μV/K in the median, and nine in ten by under 70."}, "notes": ["BoltzTraP2 interpolated the bands from 301 k-points that symmetry leaves distinct, and misses further points near the edges by about 1 meV.", "Each mass is that of one parabolic band with as many holes and the same conductivity or Seebeck coefficient.", "The values without an axis are for grains of all orientations side by side.", "While one sign of carrier conducts, the coefficient depends on how the relaxation time changes with energy, and not on its length. The second set of values has scattering in proportion to the density of states, which in doped crystals missed measurements by more, nearly always falling short, and sometimes had the wrong sign.", "Doping only moves the Fermi level in the static crystal's bands, which is crude at 10²¹ per cm³. Phonon drag and polarons are left out, and whether the crystal can be so doped or so heated isn't calculated.", "The remaining notes are on the crystal's structure and ground state.", "r²SCAN puts Cu's and Ag's filled d levels too high, so such a compound's gap is typically 0.8 to 1.5 eV too narrow, and can close."], "caution": "Some of these results are doubtful; see the notes after them.", "values": {"net_doping_per_cm3": [1e+18, 1e+19, 1e+20, 1e+21], "seebeck_coefficient_microvolt_per_K": {"300 K": [785, 587, 390, 202], "600 K": [847, 648, 450, 252], "900 K": [874, 675, 477, 278]}, "seebeck_coefficient_with_scattering_by_density_of_states_microvolt_per_K": {"300 K": [698, 500, 306, 141], "600 K": [812, 613, 416, 226], "900 K": [860, 662, 464, 269]}, "seebeck_coefficient_by_axis_microvolt_per_K": {"a": {"300 K": [784, 586, 389, 201], "600 K": [847, 649, 450, 252], "900 K": [877, 678, 480, 281]}, "c": {"300 K": [790, 592, 395, 206], "600 K": [845, 647, 449, 250], "900 K": [862, 664, 465, 265]}}, "conductivity_over_relaxation_time_1e18_per_ohm_m_s": {"300 K": [0.0075, 0.075, 0.74, 7.1], "600 K": [0.0058, 0.058, 0.58, 5.6], "900 K": [0.0047, 0.047, 0.47, 4.5]}, "conductivity_over_relaxation_time_by_axis_1e18_per_ohm_m_s": {"a": {"300 K": [0.0088, 0.087, 0.87, 8.3], "600 K": [0.0067, 0.067, 0.67, 6.5], "900 K": [0.0055, 0.055, 0.55, 5.3]}, "c": {"300 K": [0.0049, 0.049, 0.49, 4.7], "600 K": [0.0039, 0.039, 0.39, 3.7], "900 K": [0.003, 0.03, 0.3, 2.9]}}, "fermi_level_below_the_valence_band_top_eV": {"300 K": [-0.16, -0.11, -0.04, 0.02], "600 K": [-0.4, -0.28, -0.16, -0.03], "900 K": [-0.64, -0.46, -0.28, -0.1]}, "conductivity_mass_in_electron_masses": {"300 K": [3.8, 3.8, 3.8, 4.0], "600 K": [4.9, 4.9, 4.9, 5.1], "900 K": [6.0, 6.0, 6.0, 6.2]}, "seebeck_mass_in_electron_masses": {"300 K": [9.6, 9.6, 9.6, 9.8], "600 K": [7.7, 7.7, 7.7, 7.4], "900 K": [6.3, 6.3, 6.3, 6.1]}, "highest_power_factor_over_relaxation_time_1e10_W_per_m_K2_s": {"300 K": 29, "600 K": 35, "900 K": 35}, "doping_at_that_power_factor_per_cm3": {"300 K": 1e+21, "600 K": 1e+21, "900 K": 1e+21}, "seebeck_coefficient_at_that_power_factor_microvolt_per_K": {"300 K": 202, "600 K": 252, "900 K": 278}, "gap_of_these_bands_eV": 2.03}, "structure": {"cell": {"a": 4.894, "c": 7.507}, "sites": [["Ag", "2a", 0, 0, 0], ["Ag", "2c", 0, 0.5, 0.25], ["Ga", "2b", 0, 0, 0.5], ["B", "2d", 0, 0.5, 0.75], ["O", "8g", 0.1277, 0.2842, 0.6385]], "relaxed_in": "r²SCAN", "starting_structure": "a calculated one from the Alexandria database"}, "ground_state": {"method": "r²SCAN", "program": "dft", "energy_above_hull_meV_per_atom": 77, "magnetic_order": "none"}, "notes_on_the_results": {"notes": ["The bands are r²SCAN's, corrected by a fit to HSE06's own levels at 50 k-points. Near the edges the fit misses a point that is left out of it by about 2 meV, on average.", "The bands have a gap of 2.03 eV, against a gap of 0.86 eV in r²SCAN with spin–orbit coupling.", "Within 0.3 eV of their top, the valence bands have maxima at a point near k = (0.25, 0.65, 0) (4 valleys, in one spin–orbit branch), at a point near k = (0.25, 0.65, 0) (4 valleys, in one spin–orbit branch, 0.04 eV lower), at the zone-boundary point k = (0.5, 0, 0.5) (4 valleys, in one spin–orbit branch, 0.05 eV lower), at a point near k = (0.51, 0.01, 0) (4 valleys, in one spin–orbit branch, 0.24 eV lower) and further off at other points. Here k is in the reciprocal axes of the conventional cell. Valleys with a barrier of under 15 meV between them count as one. Where the coupling parts the spins, a valley that is named for a point may lie beside it.", "The highest power factor is sought among the dopings of 10¹⁷ to 10²¹ per cm³ that give the coefficient the carriers' own sign, and leave the Fermi level within 0.5 eV of the gap. At 300, 600 and 900 K it is still rising at one of those limits."]}, "run_times": {"this_property": ["r²SCAN+SOC single point with band energies, 6 runs (8 atoms, 6×6×6 k-mesh): from 8 s (bands at 95 k-points) to 20 s (bands at 67 k-points) on 16 vCPUs, summing to 76 s.", "Gaussian-process model of a hybrid's correction to the bands, 3 runs: 2 to 4 s each on 4 vCPUs, summing to 9 s.", "HSE06+SOC single point with band energies, 2 runs (8 atoms, 4×4×4 k-mesh, light settings): 35 s (bands at 20 k-points) and 68 s (bands at 16 k-points) on 16 vCPUs.", "BoltzTraP2, band interpolation and Boltzmann transport (8 atoms, 10 bands, 301 irreducible k-points): 13 s on 4 vCPUs (AMD EPYC).", "BoltzTraP2, band interpolation and search for valleys (8 atoms, 10 bands, 301 irreducible k-points): 5 s on 4 vCPUs (AMD EPYC).", "Together these used 50 vCPU-minutes."]}}